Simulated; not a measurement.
{"formula": "BaIn5", "space_group": "P6/mmm", "property": "Bader charges", "method": {"name": "r²SCAN, with Bader's analysis of the density", "program": "our DFT code", "known_error": "In our tests on over 100 crystals, our DFT code's and VASP's mean charges of an element differed by 0.01 e in the median, and by about 0.3 e at most, in perchlorates, where our DFT code's match a calculation with all the electrons."}, "notes": ["Sites are numbered by element in the order of the structure's list, and are given only where an element's atoms differ by 0.05 e or more.", "A Bader charge is not an oxidation state: in a salt it's usually smaller, and in an alloy it also counts how the atoms share the space.", "Our own script averages the atoms' charges, and gives any maximum of the density on a bond between two like atoms of a non-metal or metalloid to those atoms.", "Electrons between the atoms, as in an electride, count as an atom's unless the density has a maximum there."], "structure": {"cell": {"a": 5.197, "c": 7.597}, "sites": [["Ba", "1a", 0, 0, 0], ["In", "1b", 0, 0, 0.5], ["In", "4h", "1/3", "2/3", 0.2918]], "relaxed_in": "r²SCAN", "starting_structure": "a calculated one from the Alexandria database"}, "values": {"mean_charges_e": {"Ba": 1.2, "In": -0.24}, "charges_of_unlike_sites_e": {"In1": -0.05, "In2": -0.29}, "mean_basin_volumes_Å3": {"Ba": 29.6, "In": 29.6}}, "ground_state": {"method": "r²SCAN", "program": "our DFT code", "energy_above_hull_meV_per_atom": 79, "magnetic_order": "none"}, "run_times": {"this_property": ["Our DFT code, r²SCAN single point with Bader charges (6 atoms, 700 k-points): 10 s on 4 vCPUs (AMD EPYC)."]}}